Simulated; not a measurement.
{"formula": "SrCa5Se6", "space_group": "C2/m", "property": "lattice thermal conductivity", "of": {"temperature_K": 600}, "method": {"name": "the phonons' Boltzmann equation with three-phonon, four-phonon and isotope scattering, and wave-like tunnelling between branches, on forces from r²SCAN+rVV10", "program": "The DFT code, phono3py 4.13 and FourPhonon 1.3, with our own scripts for the force constants", "known_error": "In our test of r²SCAN near 300 K on 44 crystals that are bonded in three dimensions, it lay typically 13% above single crystals' measured values and 50% above polycrystals', and one in ten was off by a factor of 2."}, "notes": ["Sr and Ca are ordered here on sites with like surroundings, over which a real sample may mix them at random. The conductivity is the ordered model's. Scattering by disorder is left out, so the disordered alloy's may be several times lower, above all where it mixes unlike masses.", "The conductivity is a mean over directions, for the perfect lattice as it is at 0 K, whether or not that survives to this temperature.", "The force constants were fitted to the forces in 118 randomly displaced supercells, with Born charges found by perturbation theory with r²SCAN.", "The strongest bonds set the cubic forces' share, which says little of a loosely held atom.", "The carriers' medians are weighted by the heat that each mode carries, and that of the free path needn't be the product of the other two. These medians follow whichever modes still carry the heat, so more scattering can raise them.", "Branches are counted from the lowest at each wavevector.", "The phonons' mesh has 810 wavevectors, and a listed mode's share of the heat is that of all its equivalent wavevectors together. The modes nearest Γ also stand for the longer waves that the mesh misses, so their shares, and those of the lowest frequencies, depend on the mesh. The four-phonon rates are sampled at random, so the lifetime and share of a mode that is scattered mostly that way can be far off.", "Tunnelling between branches is in the conductivity, and is left out of the shares of the heat and of the medians.", "This cell is nearly made up of copies of a smaller one, whose branches it folds together, so tunnelling's share isn't settled. In our test, on structures that a learned potential relaxed and with its forces, practically pure MgO, Si and AlN in cells of 16 to 64 atoms got 11 to 25% less conductivity than in their own cells, and up to 22% of it counted as tunnelling, against under 1%.", "An element's sites are numbered in the order in which the structure lists them.", "Wavevectors q are in the reciprocal axes of the conventional cell. After ≡ comes the shortest equivalent one.", "The remaining notes are on the crystal's structure and ground state.", "The gap in r²SCAN+rVV10 is typically 20 to 30% too narrow, by our tests."], "structure": {"cell": {"a": 7.308, "b": 12.658, "c": 7.307, "beta": 109.48}, "sites": [["Sr", "2a", 0, 0, 0], ["Ca", "2d", 0, 0.5, 0.5], ["Ca", "4g", 0, 0.333, 0], ["Ca", "4h", 0, 0.1658, 0.5], ["Se", "4i", 0.256, 0, 0.7452], ["Se", "8j", 0.2447, 0.3295, 0.7458]], "relaxed_in": "r²SCAN+rVV10", "starting_structure": "a calculated one from the Alexandria database"}, "values": {"conductivity_W_per_m_K": 4.4, "conductivity_by_axis_W_per_m_K": {"a": 4.5, "b": 4.3, "c": 4.6}, "principal_conductivities_W_per_m_K": [4.2, 4.3, 4.7], "isotopically_pure_conductivity_W_per_m_K": 4.5, "conductivity_in_100_nm_grains_W_per_m_K": 3.1, "conductivity_by_axis_within_one_100_nm_grain_W_per_m_K": {"a": 3.2, "b": 2.9, "c": 3.2}, "frequency_below_which_heat_is_carried_in_100_nm_grains_cm-1": {"50%": 79, "90%": 133}, "percent_of_heat_by_the_lowest_three_branches_in_100_nm_grains": 55, "lattice_thermal_diffusivity_mm2_per_s": 2.9, "isochoric_heat_capacity_MJ_per_m3_K": 1.54, "heat_carriers": {"median_free_path_nm": 21, "median_speed_km_per_s": 2.5, "median_lifetime_ps": 7.7, "percent_of_heat_capacity_that_carries_half_the_heat": 1.9}, "frequency_below_which_heat_is_carried_cm-1": {"50%": 58, "90%": 122}, "percent_of_heat_by_frequency_cm-1": {"0 to 20": 14, "20 to 40": 20, "40 to 60": 17, "60 to 80": 14, "80 to 100": 14, "100 to 120": 11, "120 to 140": 6, "over 140": 5}, "percent_of_heat_by_branch": {"1": 36, "2": 15, "3": 17, "4": 3, "5": 3, "6": 3, "7 to 36": 23}, "modes_that_carry_the_most_heat": [{"branch": 1, "at": "q = (0, 1/5, 0)", "equivalent_wavevectors": 2, "frequency_cm-1": 14, "speed_km_per_s": 2.7, "lifetime_ps": 390, "percent_of_heat": 4.0}, {"branch": 1, "at": "q = (1/9, 0, −1/9)", "equivalent_wavevectors": 2, "frequency_cm-1": 16, "speed_km_per_s": 2.6, "lifetime_ps": 310, "percent_of_heat": 3.0}, {"branch": 2, "at": "q = (1/9, 0, −1/9)", "equivalent_wavevectors": 2, "frequency_cm-1": 16, "speed_km_per_s": 2.6, "lifetime_ps": 270, "percent_of_heat": 2.6}, {"branch": 3, "at": "q = (0, 0, 1/9)", "equivalent_wavevectors": 2, "frequency_cm-1": 26, "speed_km_per_s": 4.7, "lifetime_ps": 67, "percent_of_heat": 2.1}, {"branch": 1, "at": "q = (0, 1/5, 1/9)", "equivalent_wavevectors": 4, "frequency_cm-1": 20, "speed_km_per_s": 2.6, "lifetime_ps": 110, "percent_of_heat": 2.0}, {"branch": 3, "at": "q = (1/9, 0, 0)", "equivalent_wavevectors": 2, "frequency_cm-1": 25, "speed_km_per_s": 4.7, "lifetime_ps": 62, "percent_of_heat": 1.9}, {"branch": 1, "at": "q = (1/9, 1/5, 0)", "equivalent_wavevectors": 4, "frequency_cm-1": 20, "speed_km_per_s": 2.6, "lifetime_ps": 110, "percent_of_heat": 1.9}, {"branch": 1, "at": "q = (1/9, 1/5, 1/9)", "equivalent_wavevectors": 4, "frequency_cm-1": 27, "speed_km_per_s": 2.5, "lifetime_ps": 140, "percent_of_heat": 1.8}], "heat_capacity_weighted_anharmonic_linewidth_percent_of_frequency": 2.2, "that_linewidth_without_four_phonon_scattering_percent": 1.2, "cubic_forces_at_classical_thermal_displacements_percent_of_harmonic": 26, "four_phonon_percent_of_heat_carrying_phonons_scattering": 16, "tunnelling_percent_of_conductivity": null}, "ground_state": {"method": "r²SCAN+rVV10", "program": "dft", "energy_above_hull_meV_per_atom": 8, "magnetic_order": "none"}, "notes_on_the_results": {"notes": ["The direction of the lowest principal value lies 30° from the normal to b and c.", "The conductivity would be 23% higher without four-phonon scattering, and unchanged in the relaxation-time approximation.", "Our own correction for the longest sound waves, which phono3py's mesh samples poorly, gives 9% of the conductivity.", "The grains' walls are taken to scatter every phonon. The conductivity in grains includes 0.39 W/(m K) of tunnelling, which was calculated again with the walls' scattering added to the modes' widths. The values by axis within one grain include tunnelling.", "Tunnelling isn't calculated again for the mean values without four-phonon scattering and with one isotope of each element, but is held at 0.39 W/(m K).", "By the fitted force constants, the lowest optical mode at Γ is 102 cm⁻¹, with 53% of its kinetic energy on Se (28% on Se2 and 24% on Se1) and 40% on Sr; and the lowest mode of the waves that double the cell, at the zone-boundary point q = (1, 0, 0) ≡ (0, 1, 0), is 64 cm⁻¹, with 56% of its kinetic energy on Se (40% on Se1 and 16% on Se2), 27% on Sr and 17% on Ca. A mode can be low because its atoms are heavy, so these shares needn't show which atom is held most loosely.", "A separate calculation of its harmonic spectrum, by frozen waves, found no imaginary mode at its own wavevectors."]}, "run_times": {"this_property": ["Drawing of randomly displaced supercells: 2 s on 4 vCPUs (AMD EPYC).", "r²SCAN+rVV10 single point, 122 runs: from 9 s (36 atoms, 12 k-points) to 44 s (60 atoms, 16 k-points) on 16 vCPUs, summing to 33 min.", "r²SCAN DFPT permittivity and Born charges with their ground state (12 atoms, 36 k-points, further k-points of its own for the field's response): 31 s on 16 vCPUs (AMD EPYC).", "phono3py and FourPhonon, phonon Boltzmann transport with three-phonon scattering and randomly sampled four-phonon processes, after a fit of force constants to given forces (12 atoms, 810 three-phonon q-points): 5.6 min on 16 vCPUs (Intel Xeon).", "Together these used 10 vCPU-hours."]}}